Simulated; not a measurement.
{"formula": "Ag7AsS6", "space_group": "P2_13", "property": "relaxed structure and ground state", "method": {"name": "PBEsol", "program": "dft", "in_general": "The crystal is relaxed with density functional theory in a plane-wave PAW code, using PBEsol, a GGA functional, with spin. DFT starts from a learned potential's guess (PET-MAD or PET-OMat) where that lies near the starting structure, and from the starting structure too where the guess goes far. A few collinear magnetic orders are tried wherever a moment survives, and the relaxation keeps the starting symmetry unless such an order lowers it. All this is at 0 K, for perfectly ordered crystals, without zero-point energy, spin–orbit coupling, a Hubbard U or long-range dispersion forces."}, "values": {"volume_Å3_per_atom": 19.76, "density_g_per_cm3": 6.14, "formation_energy_eV_per_atom": -0.07, "band_gap_eV": 0.39, "least_direct_gap_eV": 0.39, "magnetic_order": "none"}, "structure": {"cell": {"a": 10.343}, "sites": [["Ag", "4a", 0.347, 0.347, 0.347], ["Ag", "12b", 0.0119, 0.2811, 0.0073], ["Ag", "12b", 0.0747, 0.902, 0.7371], ["As", "4a", 0.7476, 0.7476, 0.7476], ["S", "4a", 0.2148, 0.2148, 0.2148], ["S", "4a", 0.4798, 0.4798, 0.4798], ["S", "4a", 0.8711, 0.8711, 0.8711], ["S", "12b", 0.1282, 0.1183, 0.8662]], "relaxed_in": "PBEsol", "starting_structure": "a measured one from the Crystallography Open Database", "before_relaxation": {"space_group": "P2_13", "cell": {"a": 10.475}, "sites": [["Ag", "4a", 0.354, 0.354, 0.354], ["Ag", "12b", 0.009, 0.2733, 0.0185], ["Ag", "12b", 0.0746, 0.9034, 0.7349], ["As", "4a", 0.7527, 0.7527, 0.7527], ["S", "4a", 0.2202, 0.2202, 0.2202], ["S", "4a", 0.4868, 0.4868, 0.4868], ["S", "4a", 0.8736, 0.8736, 0.8736], ["S", "12b", 0.1234, 0.1279, 0.8575]]}}, "measured": ["Measured at an unlisted temperature: a = 10.475 Å (Pertlik, Journal of Solid State Chemistry, 1994; COD 9012202). The relaxed volume is 3.7% smaller. In the measured cell, the relaxed fractional coordinates put every atom within 0.15 Å of its measured place."], "notes_on_the_results": {"notes": ["Relaxed Ag₇AsS₆: space group P2_13, 56 atoms in the primitive cell, 19.76 Å³ per atom, 6.14 g/cm³", "Neighbours: Ag1 has 2 S at 2.37 and 2.38 Å (180° apart) and 3 Ag at 2.93 Å. Ag2 has 4 S (3 at 2.47 to 2.53 and 1 at 3.08 Å) and 2 Ag at 2.92 and 2.96 Å [AgS₄, with angles of 86 to 135°]. Ag3 has 4 S at 2.50 to 2.74 Å and 3 Ag (1 at 2.92, 1 at 2.93 and 1 at 2.96 Å) [AgS₄, with angles of 90 to 135°]. As has 4 S (3 at 2.20 and 1 at 2.21 Å) [AsS₄ tetrahedron]. S1 has 7 Ag (1 at 2.37, 3 at 2.50 and 3 at 3.08 Å). S2 has 7 Ag (1 at 2.38, 3 at 2.49 and 3 at 2.74 Å). S3 and S4 have 1 As at 2.20 to 2.21 Å and 3 Ag at 2.47 to 2.66 Å.", "Formation energy: −0.070 eV per atom, from fcc Ag (space group Fm-3m), grey As (space group R-3m) and orthorhombic S₈ (space group Fddd).", "Magnetism: no moments survive from a start with parallel spins.", "Band gap (PBEsol): 0.39 eV, direct, at Γ."]}, "run_times": {"this_calculation": ["The learned potential PET-MAD, first guess at the structure, which DFT may not use (56 atoms): 13 s on 4 vCPUs (AMD EPYC).", "PBEsol single point, 4 runs (56 atoms): from 21 s (3×3×3 k-mesh, spin-polarised, light settings) to 2.3 min (4×4×4 k-mesh) on 16 vCPUs (AMD EPYC), summing to 3.5 min.", "PBEsol single point (56 atoms, 3×3×3 k-mesh, light settings): 28 s on 4 vCPUs (AMD EPYC).", "PBEsol relaxation (56 atoms, 3×3×3 k-mesh, 6 steps): 38 s on 16 vCPUs (AMD EPYC).", "PBEsol single point with band energies, 2 runs (56 atoms, 3×3×3 k-mesh): 15 s (bands at 2 k-points) and 57 s (bands at 22 k-points) on 16 vCPUs (AMD EPYC).", "Together these used 89 vCPU-minutes."]}}